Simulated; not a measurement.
{"formula": "KF", "space_group": "Fm-3m", "property": "sound speeds, the Debye temperature, and rough estimates of the thermal conductivity", "method": {"name": "Christoffel's equation for sound, starting from the crystal as relaxed in revPBE", "program": "dft", "run_in": "revPBE", "by_quantity": ["Debye temperature, longitudinal speed of sound, transverse speed of sound: revPBE, from the elastic constants"], "in_general": "The elastic constants, from strained cells in the ground state's own method, give the speeds and the Debye temperature. Cahill's model gives the conductivity of a glass, and Slack's formula a rough one for the crystal, with no scattering calculated and the anharmonicity guessed from Poisson's ratio. In our test on 51 measured crystals, with r²SCAN's elastic constants, Slack's was typically off by a factor of 2.6, either way. The ground state's own program gives the stresses. Our own scripts fit the elastic constants to them, and apply the published formulas."}, "values": {"longitudinal_sound_speed_of_a_polycrystal_in_km/s": 4.33, "shear_sound_speed_of_a_polycrystal_in_km/s": 2.52, "Debye_mean_of_the_sound_speeds_in_km/s": 2.79, "highest_sound_speed_in_any_direction_in_km/s": 4.44, "lowest_sound_speed_in_any_direction_in_km/s": 2.43, "acoustic_impedance_of_a_polycrystal_in_MRayl": 9.8, "Debye_temperature_from_the_elastic_constants_in_K": 300, "least_lattice_thermal_conductivity_at_300_K_by_Cahill's_model_in_W/(m_K)": 0.64, "lattice_thermal_conductivity_at_300_K_by_Slack's_formula_in_W/(m_K)": 6.7}, "structure": {"cell": {"a": 5.554}, "sites": [["K", "4a", 0, 0, 0], ["F", "4b", 0.5, 0.5, 0.5]], "relaxed_in": "revPBE", "starting_structure": "a measured one from the Crystallography Open Database"}, "notes_on_the_results": {"notes": ["Sound, from the elastic constants by the DFT code's revPBE: in a polycrystal 4.33 km/s lengthwise and 2.52 in shear, from a bulk modulus of 23.2 GPa, a shear modulus of 14.3 GPa and a density of 2.25 g/cm³. Its acoustic impedance is 9.8 MRayl.", "The three waves' speeds in km/s are 4.44, 2.43 and 2.43 along a. Over all directions they range from 2.43 to 4.44.", "Debye temperature: 300 K, from a mean speed of 2.79 km/s, which is over the single crystal's directions and weights the slowest waves most.", "Cahill's model gives 0.64 W/(m K) at 300 K for the conductivity that its lattice would have as a glass, which is roughly the least that it could have.", "Slack's formula gives 6.7 W/(m K) at 300 K, for 2 atoms in the primitive cell and a Grüneisen parameter of 1.47, which is only guessed from Poisson's ratio, 0.24. No scattering of phonons was calculated."]}, "run_times": {"this_calculation": ["revPBE relaxation in a fixed cell for the elastic constants, 2 runs (2 atoms, 432 k-points, 1 step): 1 s each on 4 vCPUs (Intel Xeon)."]}}